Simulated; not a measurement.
{"formula": "CsLiGeP2", "space_group": "C2/m", "property": "orbital make-up of the electronic states", "method": {"name": "r²SCAN+rVV10, with Löwdin's projections of the states", "program": "our DFT code", "known_error": "In our tests on 61 crystals, our DFT code and VASP agreed within 0.05 eV on a centre and 1 point on a share nine times in ten, but another choice of orbitals often changes a share by 10 to 60% of itself, and typically moves a centre by 0.1 eV, or by 0.3 for an early metal's d and 0.7 for a metal's p."}, "notes": ["Our DFT code projects the states on free atoms' orbitals, made orthogonal by Löwdin's method, and our own script averages over energy, so counts and shares are approximate.", "A shell's centre is the mean energy of the middle 80% of its filled states, over all its element's atoms, and its marks are the means around their 10% and 90% points. Its count includes its share of the bonds, so a formally empty shell has one too.", "Energies are from the valence-band top, and states are counted down to −17 eV. A shell may have gaps between its marks, so its centre is a mean and needn't be a level. Weight in a distant band can pull a mark far out, and the centre too.", "The shares of the highest filled and the lowest empty state are means over any states that are degenerate with them. Those within 0.3 eV can differ, since a flatter band nearby can outweigh that state.", "The rest of the states lies in shells that aren't named, such as most elements' outer s, or in no orbital, as between the atoms. At the lowest empty state it is so large that the named shells are a poor description. Most metals' empty p shells aren't projected on, so their neighbours' counts and shares take in part of that weight.", "The empty d shell of Cs isn't projected on, so the other atoms' shares take in part of that weight.", "These states are calculated without spin–orbit coupling, which would split Cs 5p."], "caution": "The crystal's structure or ground state is in some doubt; see the notes after the results.", "values": {"filled_shells": {"Cs 5p": {"electrons_per_atom": 5.9, "centre_eV": -9.56, "lower_mark_eV": -10.3, "upper_mark_eV": -9.2}, "Ge 4s": {"electrons_per_atom": 1.3, "centre_eV": -9.8, "lower_mark_eV": -13.2, "upper_mark_eV": -6.1}, "Ge 4p": {"electrons_per_atom": 2.4, "centre_eV": null, "lower_mark_eV": null, "upper_mark_eV": -2.5}, "P 3p": {"electrons_per_atom": 4.1, "centre_eV": -2.47, "lower_mark_eV": -6.1, "upper_mark_eV": -0.9}}, "shares_within_0.3_eV_of_the_valence_band_top_percent": {"P 3p": 96, "the rest": 4}, "shares_within_0.3_eV_of_the_conduction_band_bottom_percent": {"P 3p": 33, "Ge 4s": 20, "Ge 4p": 17, "the rest": 29}, "shares_of_the_highest_filled_state_percent": {"P 3p": 97, "the rest": 3}, "shares_of_the_lowest_empty_state_percent": {"P 3p": 27, "Ge 4s": 17, "Ge 4p": 13, "the rest": 43}}, "structure": {"cell": {"a": 13.213, "b": 3.891, "c": 9.982, "beta": 98.96}, "sites": [["Cs", "4i", 0.1471, 0, 0.1547], ["Li", "4i", 0.1896, 0, 0.5633], ["Ge", "4i", 0.4447, 0, 0.3485], ["P", "4i", 0.1144, 0, 0.7842], ["P", "4i", 0.3823, 0, 0.5578]], "relaxed_in": "r²SCAN+rVV10", "starting_structure": "a calculated one from the Alexandria database"}, "ground_state": {"method": "r²SCAN+rVV10", "program": "our DFT code", "energy_above_hull_meV_per_atom": 56, "magnetic_order": "none"}, "notes_on_the_results": {"notes": ["Part of Ge 4p lies far down, among the s bands, which pull its lower mark down to −10.9 eV, and can pull its centre too, which comes out at −5.33 eV, so neither is given as a value.", "The highest energy at which Cs 5p holds most of the states is −9.08 eV, with no empty range between that and the next filled states.", "The remaining notes are on the crystal's structure and ground state.", "In r²SCAN+rVV10, a gap as narrow as this crystal's is often half the real one, or less."]}, "run_times": {"this_property": ["Our DFT code, r²SCAN+rVV10 single point with density of states (10 atoms, 192 k-points, 1,350-point k-mesh for the density of states): 18 s on 16 vCPUs (AMD EPYC)."]}}